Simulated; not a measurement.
{"material": "amorphous Si₆₃Ge₂₅Zr₁₂ oxide", "nominal_atomic_percent": {"Ge": 8.33, "O": 66.67, "Si": 21.0, "Zr": 4.0}, "how_its_cells_were_made": "The learned potential PET-MAD-S 1.6 cooled 6 melts of about 100 atoms (starting temperature 4100 to 4300 K) at 91 to 95 K/ps, with its pressure corrected to DFT's, to 45% of their starting temperature, and then to 300 K in a few ps. VASP, in r²SCAN+rVV10 without spin, then relaxed each glass's atoms and volume at 0 K. Springs kept the hot anions from pairing. So fast a quench leaves more disorder than a real glass has, and the composition may really crystallise or unmix.", "cell": "Number 6 of 6. One cell's values scatter about the glass's.", "atoms_in_the_cell": {"Ge": 8, "O": 66, "Si": 21, "Zr": 4}, "structure": {"method": "A learned potential's quench, last relaxed in r²SCAN+rVV10 by our DFT code.", "cubic_cell_side_angstrom": 11.431, "positions_angstrom": {"Ge": [[6.82, 7.12, 8.81], [7.79, 8.61, 0.93], [4.48, 9.25, 9.13], [3.75, 5.39, 10.47], [7.88, 5.9, 4.95], [2.58, 6.36, 4.51], [4.78, 3.58, 1.5], [6.28, 4.4, 7.32]], "O": [[2.2, 5.74, 11.13], [0.17, 1.61, 9.5], [2.13, 0.92, 1.63], [1.77, 2.99, 11.01], [8.41, 9.48, 10.95], [7.67, 9.77, 2.21], [0.57, 4.19, 8.97], [3.22, 3.5, 2.11], [10.3, 11.07, 0.51], [4.92, 3.31, 7.42], [6.9, 7.26, 4.53], [3.39, 4.93, 8.85], [0.92, 7.42, 1.17], [3.57, 7.67, 1.42], [0.95, 6.94, 8.85], [4.77, 4.27, 11.31], [4.7, 6.85, 10.58], [10.95, 8.84, 10.5], [2.8, 11.23, 3.91], [5.84, 4.43, 2.64], [0.52, 4.73, 1.53], [7.75, 3.7, 7.9], [7.98, 7.37, 7.55], [9.32, 0.52, 2.84], [8.42, 1.42, 0.59], [2.88, 9.43, 6.29], [2.41, 6.85, 6.18], [10.15, 10.81, 9.26], [8.32, 5.18, 3.42], [7.86, 3.99, 1.07], [7.7, 6.52, 10.2], [4.09, 9.35, 10.83], [3.42, 8.03, 8.4], [10.9, 2.07, 1.43], [2.27, 2.35, 4.49], [7.06, 0.32, 4.21], [11.02, 5.9, 10.81], [9.22, 4.02, 10.13], [4.31, 6.38, 4.16], [9.02, 1.67, 8.91], [2.05, 9.74, 1.89], [6.14, 8.72, 8.99], [0.4, 0.61, 4.82], [5.82, 5.8, 8.27], [4.11, 10.72, 8.26], [9.32, 1.63, 5.16], [10.78, 0.87, 7.15], [6.07, 8.26, 0.85], [0.12, 3.06, 5.74], [5.13, 8.98, 3.97], [7.78, 2.63, 3.3], [9.38, 6.28, 5.73], [10.08, 5.89, 8.28], [2.57, 0.57, 6.41], [2.55, 2.46, 8.59], [5.89, 2.2, 1.16], [8.71, 7.16, 1.19], [1.47, 10.37, 8.27], [6.73, 4.77, 5.68], [7.01, 2.72, 10.24], [1.62, 4.91, 4.34], [4.93, 7.75, 6.27], [1.93, 7.63, 3.53], [4.47, 10.98, 1.97], [2.55, 4.02, 6.54], [10.44, 8.3, 7.28]], "Si": [[2.02, 0.78, 4.89], [3.39, 3.65, 7.86], [7.41, 4.06, 2.71], [9.51, 6.98, 7.21], [1.61, 3.6, 5.3], [5.32, 7.56, 4.69], [8.28, 3.05, 9.27], [8.35, 1.24, 3.92], [9.79, 0.93, 1.35], [2.87, 11.1, 2.27], [10.84, 1.57, 5.7], [2.11, 8.14, 2.01], [2.75, 10.69, 7.33], [7.27, 2.51, 0.37], [1.25, 2.8, 9.52], [4.6, 8.05, 0.25], [0.86, 5.93, 0.55], [10.4, 0.9, 8.7], [9.92, 10.07, 10.74], [3.4, 7.98, 6.78], [0.0, 5.68, 9.16]], "Zr": [[8.93, 5.6, 11.36], [1.38, 2.78, 1.47], [6.04, 10.45, 3.07], [0.3, 8.82, 8.69]]}}, "density": {"method": "The volume that VASP's r²SCAN+rVV10 gave after the learned potential's quench.", "known_error": "It was 4% from the measured density (root mean square) in 45 oxide glasses and dense films.", "g_per_cm3": 2.88}, "thermal_conductivity": {"method": "Calculated by the harmonic theory of Allen and Feldman, in r²SCAN+rVV10 without spin, by our plane-wave PAW DFT code. That relaxed the cell's atoms again at its volume, to 0.003 eV/Å, and found its force constants by perturbation theory, at 500 eV and Γ. They were interpolated to 4×4×4 wavevectors, with the long-ranged forces of the Born charges. A mode's diffusivity sums its couplings to the others by the heat flux, and we gave that sum's delta function a Gaussian's standard deviation of 1.4 meV, which is four spacings of the lower half of the modes. The modes have Bose–Einstein statistics, and the structure is frozen at every temperature. Anharmonicity, the long free paths of sound waves, any electrons' heat and a film's interfaces are left out.", "known_error": "It usually reads low, and it failed its check on films. For about 55 bulk oxide glasses at room temperature, it gave a median 0.8 of the measured value, and 0.65 to 1.1 for eight in ten. About a quarter of those were measured as diffusivities, which we multiplied by our own heat capacities. For 19 oxide and nitride films the median was 0.8 too, but that range was 0.5 to 1.6, and it predicted the changes between one laboratory's films no better than assuming none. In–Zn and In–Ga–Zn oxides read 0.45 to 0.75, and no oxide of Hf or Zr could be checked. Other temperatures are nearly unchecked, and the cold values can be much lower still, as Si₃N₄'s was at 100 K.", "at_300_k_w_per_m_k": 0.619, "along_x_y_and_z_at_300_k_w_per_m_k": [0.661, 0.591, 0.604], "by_temperature_w_per_m_k": {"100 K": 0.361, "150 K": 0.466, "200 K": 0.533, "250 K": 0.582, "300 K": 0.619, "400 K": 0.672, "500 K": 0.706, "600 K": 0.73}}, "dielectric_response": {"method": "Perturbation theory in r²SCAN+rVV10 by our DFT code, on a shifted 2×2×2 mesh, with the ions' part from the harmonic modes at Γ. One soft mode can dominate that part in a cell.", "known_error": "These weren't themselves checked against measurements. In 356 oxide cells both constants were a median 2% above those of a method in VASP, whose static constant erred by about 25% against measured oxides. That one was 1.6 to 1.8 times too high for five of nine films with much La or Zr, and only 0.4 to 0.6 of the four highest measured constants, those of Nb₂O₅, SrTa₂O₆, LaLuO₃ and a bismuth borate.", "electronic_dielectric_constant": 2.45, "static_dielectric_constant": 5.16, "mean_born_charges_e": {"Ge": 3.23, "O": -1.7, "Si": 3.29, "Zr": 4.31}}, "run_times": ["r²SCAN+rVV10 relaxation, perturbation theory with a field and Allen–Feldman sums in our DFT code (99 atoms): 511 s on 16 vCPUs (AMD EPYC)."]}